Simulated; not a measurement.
{"formula": "Pb2V2O7", "space_group": "P2_1/c", "property": "relaxed structure and formation energy", "method": {"name": "r²SCAN", "program": "dft", "known_error": "On oxides and halides in our tests, it missed measured formation enthalpies by 0.07 eV per atom and volumes by 1% on average. Its competing phases and elements may have used any of our builds. Put on one zero, their energies agreed within 0.13 meV per atom in nine of ten, but about one magnetic run in fifty ended in another state."}, "notes": ["The values with spin–orbit coupling rest on a further run, with no atom moved. All the others leave it out. In our tests on four compounds of Pb, formation energies lay 0.12 eV per atom below measured enthalpies on average without the coupling, and 0.03 below with it.", "The hull is built from a list of measured and predicted phases of these elements, in the same method. Most of those were relaxed by a learned potential and then loosely by DFT, which in a few left the potential's cell as it was.", "In our tests the cohesive energies of 22 transition metals missed by 0.4 eV per atom on average, and a compound carries its elements' errors in proportion.", "Without spin–orbit coupling, which lowers free atoms of Tl, Pb, Bi and Po, the cohesive energy is too high.", "A label such as Pb1 counts that element's sites, in the structure's order.", "The formation energy is relative to fcc Pb, bcc V and O₂ molecules.", "Our list of phases has no other structure of this formula, so none was compared.", "In our tests on thirteen oxides of pentavalent V, the gap in r²SCAN was from 13% narrower than the measured one to 30% wider, and more often wider."], "structure": {"cell": {"a": 7.126, "b": 7.177, "c": 13.462, "beta": 106.56}, "sites": [["Pb", "4e", 0.0541, 0.0944, 0.3686], ["Pb", "4e", 0.3314, 0.1817, 0.1572], ["V", "4e", 0.2034, 0.5601, 0.3908], ["V", "4e", 0.3837, 0.6793, 0.0844], ["O", "4e", 0.0019, 0.1921, 0.1604], ["O", "4e", 0.1544, 0.1211, 0.9603], ["O", "4e", 0.2151, 0.5023, 0.0485], ["O", "4e", 0.2736, 0.02, 0.7915], ["O", "4e", 0.2956, 0.673, 0.6559], ["O", "4e", 0.399, 0.09, 0.3464], ["O", "4e", 0.399, 0.7018, 0.4697]], "relaxed_in": "r²SCAN", "before_relaxation": {"source": "a measured one from the Crystallography Open Database", "space_group": "P2_1/c", "cell": {"a": 7.103, "b": 7.161, "c": 13.369, "beta": 105.93}, "sites": [["Pb", "4e", 0.0543, 0.0912, 0.3671], ["Pb", "4e", 0.3344, 0.1926, 0.1543], ["V", "4e", 0.2015, 0.5591, 0.3913], ["V", "4e", 0.3843, 0.6771, 0.085], ["O", "4e", 0.0015, 0.1946, 0.1587], ["O", "4e", 0.1531, 0.1243, 0.9621], ["O", "4e", 0.2156, 0.5002, 0.0488], ["O", "4e", 0.2691, 0.0239, 0.79], ["O", "4e", 0.3002, 0.6764, 0.6598], ["O", "4e", 0.398, 0.0854, 0.3463], ["O", "4e", 0.4001, 0.7014, 0.4679]]}}, "values": {"formation_energy_eV_per_atom": -2.195, "energy_above_hull_meV_per_atom": 0, "cohesive_energy_eV_per_atom": 5.36, "band_gap_eV": 3.15, "gap_is_direct": false, "least_direct_gap_eV": 3.17, "density_g_per_cm3": 6.32, "volume_Å3_per_atom": 15.0, "magnetic_order": "none", "formation_energy_with_spin_orbit_eV_per_atom": -2.13, "band_gap_with_spin_orbit_eV": 3.07, "least_direct_gap_with_spin_orbit_eV": 3.08, "dimensions_of_bonding": 3, "is_polar": false, "nearest_neighbours_Å": {"V–O": 1.66, "Pb–O": 2.36}, "neighbours": {"Pb1": "8 O at 2.39 to 2.94 Å [1 more O at 3.48 Å]", "Pb2": "7 O at 2.36 to 2.92 Å [1 more O at 3.06 Å]", "V1 and V2": "4 O at 1.66 to 1.81 Å [VO₄ tetrahedron, angles 106 to 113°]", "O1": "1 V at 1.71 Å and 3 Pb (1 at 2.36, 1 at 2.81 and 1 at 2.93 Å)", "O2 and O6": "1 V at 1.69 to 1.70 Å and 2 Pb at 2.39 to 2.63 Å", "O3": "1 V at 1.72 Å and 3 Pb (1 at 2.47, 1 at 2.57 and 1 at 2.73 Å)", "O4": "1 V at 1.66 Å and 2 Pb at 2.81 and 2.91 Å", "O5": "1 V at 1.67 Å and 2 Pb at 2.56 and 2.94 Å", "O7": "2 V at 1.79 and 1.81 Å (123° apart) and 1 Pb at 2.92 Å"}, "shortest_distances_of_other_pairs_Å": {"V–V": 3.17, "Pb–V": 3.41, "Pb–Pb": 3.95}, "lowest_mixture_of_other_formulas": [{"formula": "Pb3V2O8", "space_group": "C2", "share_of_atoms": 0.591, "formation_energy_eV_per_atom": -2.076, "structure_is_from": "the Materials Project"}, {"formula": "PbV2O6", "space_group": "C2/m", "share_of_atoms": 0.409, "formation_energy_eV_per_atom": -2.301, "structure_is_from": "the Materials Project"}], "energy_above_that_mixture_meV_per_atom": -27}, "measured": ["Measured at an unlisted temperature: a = 7.103 Å, b = 7.161 Å, c = 13.369 Å and β = 105.93° (Shannon and Calvo, Canadian Journal of Chemistry, 1973; COD 9014475). The relaxed volume is 0.9% larger. In the measured cell, the relaxed fractional coordinates put every atom within 0.10 Å of its measured place.", "Measured: density 6.38 g/cm³ (chervetite, calculated from X-ray cell).", "Measured: formation enthalpy -509.9 kcal/mol (powder, 298.15 K, from the elements, solution calorimetry).", "Measured: formation enthalpy -509.9 kcal/mol, or -2.01 eV/atom (powder, 298.15 K, from the elements, solution calorimetry).", "Measured: volume 14.87 Å³/atom (diffraction).", "Measured: volume 14.86 Å³/atom (diffraction)."], "notes_on_the_results": {"notes": ["DFT reaches this structure both by itself and after a learned potential has taken the relaxation's first steps. No distortion of lower symmetry was looked for, except any that an order of spins or orbitals brings, so the crystal may be unstable against one.", "Through its 8 O, Pb1 shares a face with 1 Pb, edges with 3 Pb and 2 V, and corners with 3 Pb and 4 V. Through its 7 O, Pb2 shares a face with 1 Pb, edges with 2 Pb, and corners with 1 Pb and 8 V. Through its 4 O, each V shares an edge with 1 Pb, and corners with 6 Pb and 1 V (V–O–V 123°).", "The relaxed crystal is itself among the listed phases, one from the Materials Project, and the Materials Project or the COD lists a sample in its space group.", "No moments survive from a start with parallel spins.", "The band gap is indirect, from a point near k = (0.3, 0, 0.04) to a point near k = (0.43, 0, −0.36). At their nearest, the two edges' k-points lie 0.19 Å⁻¹ apart. The least direct gap lies at the zone-boundary point k = (0.5, 0, 0). Here k is in the reciprocal axes of the conventional cell."]}, "run_times": {"relaxation_and_ground_state": ["The learned potential PET-OMat, first guess at the structure, which DFT may not use (44 atoms): 17 s on 4 vCPUs (AMD EPYC).", "r²SCAN single point, 3 runs (44 atoms): from 14 s (18 k-points, spin-polarised) to 20 s (72 k-points) on 16 vCPUs (AMD EPYC), summing to 49 s.", "r²SCAN single point (44 atoms, 12 k-points): 22 s on 4 vCPUs (AMD EPYC).", "r²SCAN relaxation, 2 runs (44 atoms): 13 s (12 k-points, 6 steps) and 35 s (18 k-points, 10 steps) on 16 vCPUs (AMD EPYC).", "r²SCAN single point with band energies, 3 runs (44 atoms, 18 k-points): from 25 s (bands at 46 k-points) to 34 s (bands at 67 k-points) on 16 vCPUs (AMD EPYC), summing to 85 s.", "r²SCAN+SOC single point with band energies (44 atoms, 12 k-points, bands at 13 k-points): 43 s on 16 vCPUs (AMD EPYC).", "Together these used 63 vCPU-minutes."]}}